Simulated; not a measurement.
{"formula": "C12H8Cl2FeN4", "space_group": "P2_1/c", "property": "orbital make-up of the electronic states", "method": {"name": "r²SCAN+rVV10, with Löwdin's projections of the states", "program": "our DFT code", "known_error": "In our tests on 61 crystals, our DFT code and VASP agreed within 0.05 eV on a centre and 1 point on a share nine times in ten, but another choice of orbitals often changes a share by 10 to 60% of itself, and typically moves a centre by 0.1 eV, or by 0.3 for an early metal's d and 0.7 for a metal's p."}, "notes": ["Our DFT code projects the states on free atoms' orbitals, made orthogonal by Löwdin's method, and our own script averages over energy, so counts and shares are approximate.", "A shell's centre is the mean energy of the middle 80% of its filled states, over all its element's atoms, and its marks are the means around their 10% and 90% points. Its count includes its share of the bonds, so a formally empty shell has one too.", "What a shell has below the lowest energy that is counted, as in the 2s bands of N, O and F, is left out, so its count can be short.", "Energies are from the valence-band top, and states are counted down to −12 eV. A shell may have gaps between its marks, so its centre is a mean and needn't be a level. Weight in a distant band can pull a mark far out, and the centre too.", "The shares of the highest filled and the lowest empty state are means over any states that are degenerate with them. Those within 0.3 eV can differ, since a flatter band nearby can outweigh that state.", "The rest of the states lies in shells that aren't named, such as most elements' outer s, or in no orbital, as between the atoms. Most metals' empty p shells aren't projected on, so their neighbours' counts and shares take in part of that weight.", "The remaining notes are on the crystal's structure and ground state.", "Without a U, the gap in r²SCAN+rVV10 of a compound with moments on an open d shell can be several times too narrow.", "r²SCAN+rVV10 can choose the wrong magnetic order, or give one to a crystal that really has none."], "values": {"filled_shells": {"Fe 3d": {"electrons_per_atom": 6.2, "centre_eV": -3.34, "lower_mark_eV": -5.4, "upper_mark_eV": -0.3}, "C 2p": {"electrons_per_atom": 2.4, "centre_eV": -6.45, "lower_mark_eV": -9.9, "upper_mark_eV": -3.3}, "N 2p": {"electrons_per_atom": 3.4, "centre_eV": -5.32, "lower_mark_eV": -8.1, "upper_mark_eV": -3.4}, "H 1s": {"electrons_per_atom": 0.6, "centre_eV": -7.4, "lower_mark_eV": -9.8, "upper_mark_eV": -5.0}, "Cl 3p": {"electrons_per_atom": 5.6, "centre_eV": -3.65, "lower_mark_eV": -5.3, "upper_mark_eV": -2.3}}, "shares_within_0.3_eV_of_the_valence_band_top_percent": {"Fe 3d": 81, "C 2p": 12, "Cl 3p": 4, "N 2p": 1, "the rest": 1}, "shares_within_0.3_eV_of_the_conduction_band_bottom_percent": {"Fe 3d": 54, "C 2p": 31, "N 2p": 10, "Cl 3p": 2, "the rest": 3}, "shares_of_the_highest_filled_state_percent": {"Fe 3d": 83, "C 2p": 11, "Cl 3p": 4, "N 2p": 1, "the rest": 1}, "shares_of_the_lowest_empty_state_percent": {"C 2p": 70, "N 2p": 22, "Fe 3d": 3, "Cl 3p": 1, "the rest": 4}}, "structure": {"cell": {"a": 3.539, "b": 13.544, "c": 13.088, "beta": 101.47}, "sites": [["Fe", "2a", 0, 0, 0], ["C", "4e", 0.0255, 0.161, 0.3641], ["C", "4e", 0.0917, 0.2225, 0.0061], ["C", "4e", 0.1283, 0.1814, 0.4709], ["C", "4e", 0.1086, 0.7391, 0.2014], ["C", "4e", 0.1289, 0.6669, 0.6611], ["C", "4e", 0.2807, 0.1085, 0.5459], ["N", "4e", 0.0291, 0.6476, 0.5583], ["N", "4e", 0.4154, 0.0525, 0.6095], ["H", "4e", 0.0504, 0.0871, 0.3348], ["H", "4e", 0.17, 0.2048, 0.0883], ["H", "4e", 0.1983, 0.7268, 0.2844], ["H", "4e", 0.2274, 0.6046, 0.7112], ["Cl", "4e", 0.3976, 0.5428, 0.3737]], "relaxed_in": "r²SCAN+rVV10", "starting_structure": "a measured one from the Crystallography Open Database"}, "ground_state": {"method": "r²SCAN+rVV10", "program": "our DFT code", "energy_above_hull_meV_per_atom": 283, "magnetic_order": "antiferromagnetic"}, "notes_on_the_results": {"notes": ["The remaining notes are on the crystal's structure and ground state.", "Its volume ends 6% smaller than in the measured structure from which it began. The calculation leaves out thermal and zero-point expansion.", "An atom of Fe has a shortest bond of 2.14 Å, against 2.28 in the starting structure."]}, "run_times": {"this_property": ["Our DFT code, r²SCAN+rVV10 single point with density of states (108 atoms, 45 k-points, 160-point k-mesh for the density of states, spin-polarised): 23 min on 16 vCPUs (Intel Xeon)."]}}